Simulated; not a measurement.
{"formula": "Gd", "space_group": "R-3m", "property": "magnetic ground state among collinear orders", "method": {"name": "r²SCAN", "program": "dft", "known_error": "On compounds whose moments are Gd's in our tests, it told rightly whether a magnet has a net moment or is an antiferromagnet in 74 of 88, and gave a net moment to 14 of the 68 antiferromagnets. Its competing phases and elements may have used any of our builds. Put on one zero, their energies agreed within 0.13 meV per atom in nine of ten, but about one magnetic run in fifty ended in another state."}, "notes": ["The moments are spins alone, and a site's is that within a sphere whose radius is about 0.4 of its atom's shortest bond.", "A label such as Gd1 counts that element's sites, in the structure's order.", "A real form can lie above another if it is made at high pressure or temperature. DFT can also misrank two forms, as r²SCAN puts rutile above anatase, and hcp Co above bcc.", "r²SCAN can choose the wrong magnetic order in a metal."], "caution": "Some of these results are doubtful; see the notes after them.", "structure": {"cell": {"a": 3.665, "c": 26.536}, "sites": [["Gd", "3a", 0, 0, 0], ["Gd", "6c", 0, 0, 0.2231]], "relaxed_in": "r²SCAN", "starting_structure": "a calculated one from the Materials Project"}, "values": {"magnetic_order": "antiferromagnetic", "kind_of_order_is_decided_in_this_method": true, "net_moment_μB_per_formula_unit": 0.0, "site_moments_μB": {"Gd1": [7.71, -7.71], "Gd2": [7.59, -7.59]}, "list_of_orders": [{"order": "the ground state's order (spins opposed in none of the Gd1–Gd2 pairs at 3.62 Å, none of the Gd2–Gd2 pairs at 3.65 Å and all at 3.67 Å)", "energy_meV_per_magnetic_atom": -4.7}, {"order": "parallel spins", "energy_meV_per_magnetic_atom": 0}, {"order": "spins opposed in half of the Gd1–Gd2 pairs at 3.62 Å, none of the Gd2–Gd2 pairs at 3.65 Å and half at 3.67 Å", "energy_meV_per_magnetic_atom": 3.1}, {"order": "spins opposed in all of the Gd1–Gd2 pairs at 3.62 Å, none of the Gd2–Gd2 pairs at 3.65 Å and none at 3.67 Å", "energy_meV_per_magnetic_atom": 23}]}, "measured": ["Measured on Gd (phase not stated): saturation moment per atom 7.55 μB (crystalline Gd).", "Measured on Gd (P63/mmc): saturation moment per atom 7.5 μB (printed per Gd atom).", "Measured on Gd (α): saturation moment per atom 7.63 μB (at ~0 K, easy axis 30° to c)."], "ground_state": {"method": "r²SCAN", "program": "dft", "energy_above_hull_meV_per_atom": 21}, "notes_on_the_results": {"notes": ["By their coarse meshes of k-points, the list's energies can be several meV off.", "Another structure of this formula, a measured one (COD 9010991) in space group P6_3/mmc, lies 21 meV per atom below the crystal.", "Spins are parallel out to 3.61 Å, and opposed in 1/3 of the Gd2–Gd2 pairs at 3.67 Å and in none of the Gd1–Gd2 pairs at 5.14 Å. The spins form (001) layers 3.0 Å apart, three up and three down.", "This is the lowest state found from eight collinear starts. The list's distances and energies, per Gd, are from rougher runs with fewer k-points, on the structure relaxed from parallel spins. With the two compared states relaxed and with the full k-points, this state lies 6.1 meV per Gd below parallel spins. The list leaves out further states, from +4.4 up.", "By our own fit to the orders' energies, the couplings compete. So a non-collinear order, which this search leaves out, is likely to be lower."]}}